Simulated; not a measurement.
{"material": "amorphous Si₀.₈Al₀.₂O₁.₉ on monolayer WSe₂", "family": "amorphous insulators on monolayer channels", "design": {"channel": "WSe2", "host": "Si", "guest": "Al", "share": 0.2, "nitrogen": 0}, "what": "one periodic stack of amorphous Si₀.₈Al₀.₂O₁.₉ and monolayer WSe₂, with two interfaces", "formula": "Al10W12H8O99Se24Si40", "method": "A stack is periodic, with one perfect trigonal prismatic sheet of 12 formula units between the two faces of a film of the insulator. The film was melted and quenched alone by the learned potential PET-MAD, with every mass set to 25 u, and four hydrogens on each face, which extra anions balance (two H₂O in an oxide). Restraints kept it within 21 Å, the anions apart, and each hydrogen on an anion near its face. That potential, with D3's dispersion, laid the sheet on the film and set the stack's height. Then r²SCAN+rVV10 relaxed its atoms for up to about eight steps at Γ, and r²SCAN at one other k-point lined up the sheet and the film's middle by the potentials at their atoms. The insulator's edges are medians over 6 cells of the glass alone, which PET-MAD quenched and r²SCAN relaxed. They are from PBE0 with 1/ε∞ of exact exchange, in one snapshot of PET-MAD's zero-point and 300 K vibrations. The sheet is cut from the 2H crystal, as r²SCAN+rVV10 relaxes that. Its edges are the free sheet's in HSE06, each moved as spin–orbit coupling moves r²SCAN's. The code is our DFT code, but for the crystal, the spin–orbit shifts and the glass's ε∞, which are VASP's.", "check_against_measurements": {"summary": "This method failed its check, against 20 barriers for holes by photoemission on MoS₂ and WS₂ of one or more layers. A change of insulator was 1.31 eV off (root mean square), where 0.5 was allowed and predicting no change gives 1.28. The values were 1.0 eV off, and the worst, one each of TiO₂ and ZnO, 2.5 eV. Three changes of channel on silica were 0.95 eV off, against 0.57. Six conduction edges by internal photoemission were from 0.4 eV too low to 1.4 eV too high. These figures are from before hydrogen was tethered to the anions in the melt. The channel's gap, which the barrier for electrons subtracts, is unchecked, as are the density, the permittivity and the bonds.", "properties": {}}, "caveats": ["The barriers rest on the dipoles of the film's faces, which the potential and the assumed amount of hydrogen set, and the standard errors leave that out. The potential feels no long-range field, and nothing keeps a film unpolarised. So a stack's barriers are for the film's middle, between faces whose own can differ by 2 eV. An insulator that is grown on a sheet may meet it quite differently, and its screening of the sheet's gap isn't included.", "A stack has a gap if r²SCAN gives it over 0.3 eV at its one k-point. The others are averaged in, and the mean is unsound if they are the majority.", "By our own rule, a cell is partly crystallised if its cations' strongest Bragg peak is over half a perfect crystal's. Glassy ones have 0.15 to 0.4 of it, and some lie between.", "The hybrid's gaps of these glasses can miss those of real films by about 2 eV either way. Silica's is 9.9 eV against a measured 8.9 (Afanas'ev and Stesmans, 2000).", "The quick quench leaves defects in some films, such as molecules of water, or silicon with under four anions."], "against_photoemission": "This very pair wasn't compared. In the check's SiO₂ on multilayer WSe₂, the insulator's conduction edge over the channel's valence edge is 0.41 eV below one group's measured value. This design may miss by another amount.", "this_stack": {"electron_barrier_ev": 1.968, "hole_barrier_ev": 5.246, "r2scan_gap_at_one_k_point_ev": 2.292}, "mean_of_all_stacks": {"electron_barrier_ev": 1.92, "hole_barrier_ev": 5.294, "percent_with_a_gap": 100.0}, "partly_crystallised": false, "strongest_bragg_peak_of_the_cations": 0.177, "closest_pair_across_without_hydrogen": {"atoms": "Se–O", "angstrom": 2.93}, "hydrogens_on_no_anion": 0, "oxygens_with_two_or_more_hydrogens": 0, "silicons_with_under_four_anions": 0, "quench_ps": 13.8, "structure_from_learned_potential": {"lattice_angstrom": [[11.424, 0.0, 0.0], [-5.712, 9.894, 0.0], [0.0, 0.0, 28.835]], "sites_fractional": [["W", 0.1525, 0.6377, 0.0612], ["Se", 0.8199, 0.3049, 0.0037], ["Se", 0.8198, 0.3048, 0.1189], ["W", 0.3187, 0.9708, 0.0611], ["Se", 0.9865, 0.6376, 0.0032], ["Se", 0.9861, 0.6381, 0.1189], ["W", 0.1528, 0.1379, 0.061], ["Se", 0.8199, 0.8047, 0.0035], ["Se", 0.8206, 0.8038, 0.1186], ["W", 0.3185, 0.4702, 0.0608], ["Se", 0.9855, 0.1376, 0.0035], ["Se", 0.987, 0.1386, 0.119], ["W", 0.4848, 0.8028, 0.0619], ["Se", 0.1527, 0.4714, 0.0033], ["Se", 0.1531, 0.4713, 0.1189], ["W", 0.486, 0.3044, 0.061], ["Se", 0.1532, 0.9715, 0.003], ["Se", 0.1526, 0.9715, 0.1187], ["W", 0.6533, 0.6374, 0.0612], ["Se", 0.3195, 0.3041, 0.0031], ["Se", 0.3192, 0.3045, 0.1187], ["W", 0.821, 0.9711, 0.0617], ["Se", 0.4864, 0.6379, 0.0036], ["Se", 0.4851, 0.6354, 0.1184], ["W", 0.6532, 0.1385, 0.0612], ["Se", 0.3198, 0.8042, 0.0036], ["Se", 0.3187, 0.8044, 0.1191], ["W", 0.8202, 0.4717, 0.0612], ["Se", 0.4861, 0.137, 0.0037], ["Se", 0.4862, 0.138, 0.1187], ["W", 0.987, 0.8046, 0.0608], ["Se", 0.6534, 0.4712, 0.0034], ["Se", 0.6528, 0.4709, 0.1187], ["W", 0.9868, 0.305, 0.0612], ["Se", 0.6524, 0.9685, 0.0053], ["Se", 0.6534, 0.9723, 0.1186], ["Si", 0.5199, 0.9564, 0.4993], ["O", 0.3116, 0.0127, 0.8156], ["O", 0.1093, 0.6859, 0.4951], ["O", 0.0787, 0.2634, 0.4559], ["O", 0.4704, 0.2633, 0.5663], ["O", 0.8006, 0.2159, 0.5272], ["Si", 0.6967, 0.0082, 0.4081], ["Si", 0.6475, 0.1496, 0.8731], ["Si", 0.4399, 0.9955, 0.8], ["Si", 0.996, 0.2274, 0.2912], ["O", 0.2606, 0.5754, 0.7539], ["Al", 0.9441, 0.932, 0.3048], ["O", 0.9394, 0.1521, 0.8687], ["O", 0.7376, 0.4797, 0.7547], ["O", 0.0245, 0.0092, 0.4368], ["O", 0.6104, 0.8432, 0.6344], ["O", 0.1062, 0.61, 0.6351], ["Si", 0.1565, 0.1653, 0.7179], ["O", 0.23, 0.8286, 0.3177], ["Si", 0.987, 0.706, 0.5222], ["O", 0.8743, 0.828, 0.3531], ["O", 0.8148, 0.099, 0.5976], ["O", 0.6645, 0.4818, 0.4309], ["O", 0.3818, 0.8421, 0.781], ["O", 0.6477, 0.803, 0.2003], ["Si", 0.5076, 0.239, 0.3282], ["O", 0.559, 0.3609, 0.6486], ["O", 0.3425, 0.4023, 0.4633], ["O", 0.6436, 0.2039, 0.6013], ["O", 0.529, 0.0178, 0.8463], ["Si", 0.6862, 0.7664, 0.2511], ["O", 0.7867, 0.1321, 0.7532], ["O", 0.1489, 0.351, 0.3], ["O", 0.2742, 0.1856, 0.417], ["O", 0.3951, 0.5587, 0.3168], ["O", 0.174, 0.8696, 0.6391], ["O", 0.6694, 0.8652, 0.3833], ["Al", 0.2385, 0.8113, 0.4565], ["O", 0.6456, 0.2502, 0.3092], ["O", 0.1546, 0.7818, 0.8852], ["O", 0.9524, 0.6085, 0.5668], ["O", 0.7482, 0.7352, 0.436], ["O", 0.5971, 0.9224, 0.5413], ["O", 0.6959, 0.0928, 0.9166], ["O", 0.9019, 0.3694, 0.6045], ["Si", 0.2299, 0.7644, 0.6436], ["O", 0.2289, 0.4273, 0.3866], ["Si", 0.7896, 0.2212, 0.5859], ["Al", 0.4931, 0.7917, 0.5898], ["Si", 0.0958, 0.5336, 0.4991], ["Si", 0.7238, 0.6087, 0.468], ["Si", 0.3229, 0.253, 0.4675], ["Si", 0.2288, 0.9669, 0.3206], ["Si", 0.1724, 0.012, 0.8079], ["O", 0.494, 0.5209, 0.7749], ["O", 0.5928, 0.9808, 0.4493], ["O", 0.3752, 0.0962, 0.3132], ["O", 0.4141, 0.7902, 0.3591], ["O", 0.0005, 0.1287, 0.712], ["Si", 0.6607, 0.1365, 0.7281], ["O", 0.8746, 0.8831, 0.8632], ["O", 0.1196, 0.0763, 0.8476], ["Si", 0.0558, 0.714, 0.8411], ["O", 0.1487, 0.9783, 0.3642], ["O", 0.5378, 0.1094, 0.7637], ["Al", 0.5219, 0.7404, 0.3388], ["Si", 0.0142, 0.5236, 0.5928], ["O", 0.8989, 0.6591, 0.8563], ["Si", 0.5215, 0.2332, 0.6167], ["O", 0.9952, 0.3984, 0.8938], ["O", 0.518, 0.0936, 0.5139], ["O", 0.6108, 0.6431, 0.3557], ["O", 0.2016, 0.1049, 0.6768], ["O", 0.2051, 0.5283, 0.4662], ["Si", 0.2278, 0.0309, 0.6342], ["O", 0.3506, 0.7944, 0.6084], ["Si", 0.2122, 0.4052, 0.4414], ["Si", 0.9611, 0.0389, 0.8435], ["Si", 0.5424, 0.2414, 0.5236], ["O", 0.6858, 0.094, 0.3662], ["Al", 0.6556, 0.5751, 0.7531], ["O", 0.111, 0.9526, 0.2815], ["O", 0.173, 0.0832, 0.7613], ["O", 0.979, 0.2134, 0.2349], ["O", 0.1092, 0.5078, 0.5527], ["Al", 0.0738, 0.4995, 0.772], ["O", 0.6809, 0.5871, 0.6014], ["O", 0.8121, 0.5197, 0.6663], ["O", 0.6114, 0.8161, 0.2885], ["O", 0.8401, 0.0768, 0.4344], ["O", 0.9457, 0.0535, 0.5171], ["Si", 0.7409, 0.7675, 0.3825], ["O", 0.6833, 0.063, 0.2724], ["O", 0.0943, 0.6305, 0.8082], ["O", 0.2449, 0.3253, 0.7252], ["O", 0.0493, 0.8448, 0.8101], ["O", 0.4949, 0.6511, 0.5685], ["Al", 0.3481, 0.4776, 0.7493], ["O", 0.869, 0.6363, 0.4844], ["O", 0.2271, 0.1589, 0.5067], ["Si", 0.6393, 0.6612, 0.5618], ["O", 0.3707, 0.8361, 0.4918], ["O", 0.7555, 0.913, 0.7138], ["O", 0.7099, 0.2735, 0.4431], ["Si", 0.1649, 0.0241, 0.4177], ["O", 0.9105, 0.018, 0.7906], ["Si", 0.7965, 0.3233, 0.4917], ["O", 0.8479, 0.8504, 0.2568], ["O", 0.762, 0.8169, 0.5572], ["O", 0.2211, 0.9505, 0.4495], ["O", 0.1823, 0.5836, 0.3309], ["Si", 0.2547, 0.733, 0.3545], ["O", 0.3927, 0.0964, 0.6339], ["O", 0.8885, 0.2677, 0.3137], ["Si", 0.6153, 0.8778, 0.6875], ["Si", 0.8122, 0.4425, 0.7149], ["O", 0.9466, 0.4348, 0.4784], ["Al", 0.5328, 0.5248, 0.3072], ["Si", 0.726, 0.1673, 0.3153], ["O", 0.4809, 0.2708, 0.473], ["O", 0.5896, 0.2439, 0.8929], ["Si", 0.9388, 0.2914, 0.8507], ["Si", 0.6742, 0.5235, 0.6523], ["O", 0.9759, 0.0925, 0.3155], ["O", 0.1932, 0.7295, 0.4041], ["Si", 0.2353, 0.4769, 0.3333], ["O", 0.7794, 0.2422, 0.8416], ["O", 0.2678, 0.7666, 0.6986], ["Si", 0.8627, 0.0481, 0.7412], ["Al", 0.7815, 0.976, 0.5554], ["Si", 0.9733, 0.1027, 0.4616], ["O", 0.0427, 0.8605, 0.5281], ["Si", 0.6033, 0.3221, 0.429], ["O", 0.1552, 0.0596, 0.5924], ["O", 0.6375, 0.595, 0.6929], ["O", 0.0341, 0.359, 0.8069], ["Si", 0.3513, 0.7403, 0.7375], ["O", 0.6232, 0.606, 0.2585], ["O", 0.5217, 0.2434, 0.3847], ["O", 0.4889, 0.7536, 0.7168], ["O", 0.9617, 0.4735, 0.7287], ["Al", 0.0938, 0.028, 0.5377], ["O", 0.5947, 0.0094, 0.6927], ["O", 0.4884, 0.3608, 0.3124], ["Si", 0.8702, 0.7677, 0.8285], ["O", 0.6984, 0.3651, 0.52], ["O", 0.7665, 0.7172, 0.7883], ["O", 0.6288, 0.5848, 0.5116], ["O", 0.7185, 0.279, 0.7031], ["H", 0.652, 0.9666, 0.2795], ["H", 0.5908, 0.8423, 0.2032], ["H", 0.1, 0.9064, 0.2524], ["H", 0.8874, 0.1497, 0.2259], ["H", 0.5257, 0.2064, 0.9181], ["H", 0.9374, 0.3769, 0.9205], ["H", 0.2389, 0.7819, 0.8843], ["H", 0.7648, 0.0703, 0.9096]]}, "structure_after_r2scan": {"lattice_angstrom": [[11.424, 0.0, 0.0], [-5.712, 9.894, 0.0], [0.0, 0.0, 28.835]], "sites_fractional": [["W", 0.1367, 0.6012, 0.0596], ["Se", 0.8054, 0.2708, 0.0022], ["Se", 0.8032, 0.268, 0.1175], ["W", 0.3038, 0.9352, 0.0592], ["Se", 0.9703, 0.601, 0.0014], ["Se", 0.9708, 0.6021, 0.1177], ["W", 0.1366, 0.1015, 0.0594], ["Se", 0.8037, 0.768, 0.0015], ["Se", 0.8053, 0.7677, 0.1173], ["W", 0.3029, 0.4339, 0.0594], ["Se", 0.9694, 0.1012, 0.0016], ["Se", 0.9702, 0.101, 0.1178], ["W", 0.4694, 0.7672, 0.0598], ["Se", 0.1367, 0.4345, 0.0018], ["Se", 0.137, 0.4347, 0.1177], ["W", 0.4702, 0.2682, 0.0593], ["Se", 0.137, 0.9352, 0.0013], ["Se", 0.1372, 0.9349, 0.1172], ["W", 0.6372, 0.6016, 0.0596], ["Se", 0.3032, 0.2678, 0.0014], ["Se", 0.3034, 0.2677, 0.1173], ["W", 0.804, 0.9342, 0.0599], ["Se", 0.4701, 0.6011, 0.0017], ["Se", 0.4688, 0.5996, 0.1172], ["W", 0.6371, 0.1025, 0.0589], ["Se", 0.3034, 0.7676, 0.0016], ["Se", 0.3032, 0.7686, 0.1175], ["W", 0.8041, 0.4359, 0.0599], ["Se", 0.4703, 0.1017, 0.0011], ["Se", 0.4706, 0.1018, 0.1171], ["W", 0.9707, 0.7679, 0.0592], ["Se", 0.6376, 0.4355, 0.0017], ["Se", 0.6364, 0.4346, 0.1176], ["W", 0.9705, 0.2681, 0.0599], ["Se", 0.6363, 0.9325, 0.0026], ["Se", 0.637, 0.9374, 0.1168], ["Si", 0.5245, 0.9693, 0.5004], ["O", 0.3166, 0.0173, 0.8132], ["O", 0.1127, 0.6983, 0.4951], ["O", 0.0829, 0.276, 0.4574], ["O", 0.477, 0.2781, 0.5671], ["O", 0.8063, 0.2291, 0.5277], ["Si", 0.7014, 0.0214, 0.4092], ["Si", 0.6518, 0.1522, 0.8727], ["Si", 0.4453, 0.9997, 0.7992], ["Si", 0.9991, 0.238, 0.2924], ["O", 0.2648, 0.5796, 0.7543], ["Al", 0.9468, 0.9444, 0.3061], ["O", 0.9578, 0.1642, 0.8688], ["O", 0.7409, 0.4876, 0.7539], ["O", 0.0298, 0.0222, 0.4379], ["O", 0.6171, 0.8524, 0.6335], ["O", 0.1088, 0.6241, 0.6352], ["Si", 0.1583, 0.1653, 0.719], ["O", 0.2321, 0.8397, 0.3193], ["Si", 0.9897, 0.7173, 0.5218], ["O", 0.8775, 0.8394, 0.3544], ["O", 0.8203, 0.1111, 0.5981], ["O", 0.6665, 0.4925, 0.4309], ["O", 0.3878, 0.8457, 0.781], ["O", 0.6576, 0.7972, 0.1993], ["Si", 0.5102, 0.2487, 0.3298], ["O", 0.5626, 0.372, 0.6496], ["O", 0.3472, 0.4147, 0.4648], ["O", 0.6505, 0.2179, 0.6013], ["O", 0.5332, 0.0213, 0.8454], ["Si", 0.692, 0.7738, 0.252], ["O", 0.7939, 0.1425, 0.7508], ["O", 0.1522, 0.3615, 0.3017], ["O", 0.2786, 0.1995, 0.4179], ["O", 0.3985, 0.5699, 0.3177], ["O", 0.1819, 0.8847, 0.6434], ["O", 0.6748, 0.8799, 0.3839], ["Al", 0.2439, 0.8252, 0.4576], ["O", 0.6494, 0.263, 0.311], ["O", 0.1564, 0.782, 0.8867], ["O", 0.9549, 0.62, 0.5664], ["O", 0.7503, 0.7474, 0.4373], ["O", 0.6019, 0.9351, 0.5422], ["O", 0.6894, 0.0906, 0.9173], ["O", 0.9082, 0.3822, 0.6049], ["Si", 0.2343, 0.7762, 0.6454], ["O", 0.2338, 0.4388, 0.3878], ["Si", 0.796, 0.2339, 0.5864], ["Al", 0.4962, 0.8024, 0.5902], ["Si", 0.1005, 0.5467, 0.4994], ["Si", 0.726, 0.6192, 0.4683], ["Si", 0.3276, 0.2654, 0.4687], ["Si", 0.2311, 0.9781, 0.3213], ["Si", 0.1743, 0.0088, 0.8053], ["O", 0.4996, 0.5303, 0.7755], ["O", 0.596, 0.9924, 0.4502], ["O", 0.3787, 0.1063, 0.3142], ["O", 0.4194, 0.803, 0.3591], ["O", 0.0038, 0.1302, 0.7102], ["Si", 0.6656, 0.1443, 0.7268], ["O", 0.8852, 0.8929, 0.8631], ["O", 0.1292, 0.0845, 0.8427], ["Si", 0.0567, 0.7126, 0.8433], ["O", 0.1523, 0.9909, 0.3651], ["O", 0.5425, 0.1135, 0.7626], ["Al", 0.5257, 0.7522, 0.3383], ["Si", 0.0181, 0.5368, 0.5929], ["O", 0.8994, 0.6607, 0.8576], ["Si", 0.5281, 0.2462, 0.6172], ["O", 0.0021, 0.4102, 0.8914], ["O", 0.5236, 0.1071, 0.5148], ["O", 0.6121, 0.6553, 0.358], ["O", 0.2218, 0.1363, 0.6745], ["O", 0.2105, 0.5411, 0.4671], ["Si", 0.2371, 0.0453, 0.635], ["O", 0.355, 0.806, 0.61], ["Si", 0.2169, 0.4171, 0.4426], ["Si", 0.9706, 0.0481, 0.8426], ["Si", 0.5484, 0.2551, 0.5244], ["O", 0.6917, 0.1096, 0.3681], ["Al", 0.6612, 0.5853, 0.7537], ["O", 0.1142, 0.9657, 0.2826], ["O", 0.1604, 0.0568, 0.7553], ["O", 0.9863, 0.2226, 0.2363], ["O", 0.1142, 0.5222, 0.5531], ["Al", 0.0749, 0.5034, 0.7721], ["O", 0.6826, 0.597, 0.6018], ["O", 0.8163, 0.5286, 0.6657], ["O", 0.6155, 0.826, 0.2882], ["O", 0.8443, 0.0891, 0.4359], ["O", 0.9503, 0.0651, 0.5182], ["Si", 0.7438, 0.7804, 0.3837], ["O", 0.6848, 0.0746, 0.2746], ["O", 0.0956, 0.6322, 0.809], ["O", 0.2427, 0.3189, 0.7362], ["O", 0.0526, 0.844, 0.8118], ["O", 0.4972, 0.662, 0.5682], ["Al", 0.3465, 0.4773, 0.7547], ["O", 0.8716, 0.6464, 0.4841], ["O", 0.2319, 0.1705, 0.5077], ["Si", 0.6412, 0.6705, 0.562], ["O", 0.3743, 0.8495, 0.4939], ["O", 0.7583, 0.9192, 0.7138], ["O", 0.7145, 0.2859, 0.4439], ["Si", 0.1702, 0.0377, 0.4185], ["O", 0.9127, 0.0265, 0.7905], ["Si", 0.8015, 0.3361, 0.4923], ["O", 0.8529, 0.8652, 0.2578], ["O", 0.7644, 0.826, 0.5566], ["O", 0.2297, 0.9659, 0.4498], ["O", 0.1862, 0.5948, 0.3326], ["Si", 0.2595, 0.7452, 0.3555], ["O", 0.401, 0.1061, 0.6329], ["O", 0.8925, 0.2806, 0.3141], ["Si", 0.6198, 0.8856, 0.6869], ["Si", 0.8158, 0.4505, 0.7144], ["O", 0.9514, 0.4474, 0.4787], ["Al", 0.5362, 0.5347, 0.3101], ["Si", 0.7303, 0.1802, 0.3166], ["O", 0.4855, 0.283, 0.474], ["O", 0.603, 0.2562, 0.8891], ["Si", 0.9464, 0.296, 0.8507], ["Si", 0.6788, 0.5346, 0.6528], ["O", 0.9776, 0.104, 0.3181], ["O", 0.2009, 0.7426, 0.4056], ["Si", 0.2392, 0.4881, 0.3345], ["O", 0.7858, 0.2389, 0.8414], ["O", 0.2695, 0.7703, 0.6999], ["Si", 0.8671, 0.0551, 0.7407], ["Al", 0.785, 0.9855, 0.5568], ["Si", 0.9778, 0.115, 0.4628], ["O", 0.0455, 0.872, 0.5268], ["Si", 0.6066, 0.3328, 0.4297], ["O", 0.1595, 0.0644, 0.5927], ["O", 0.6456, 0.6082, 0.6935], ["O", 0.0382, 0.3628, 0.8057], ["Si", 0.356, 0.7442, 0.7376], ["O", 0.6327, 0.6155, 0.263], ["O", 0.5231, 0.2496, 0.3864], ["O", 0.4928, 0.7609, 0.7153], ["O", 0.9654, 0.4809, 0.728], ["Al", 0.0979, 0.0391, 0.5382], ["O", 0.6005, 0.018, 0.691], ["O", 0.489, 0.3703, 0.3158], ["Si", 0.8755, 0.7724, 0.83], ["O", 0.7042, 0.3788, 0.5205], ["O", 0.772, 0.7247, 0.7896], ["O", 0.6307, 0.5926, 0.512], ["O", 0.721, 0.2872, 0.7021], ["H", 0.6544, 0.9777, 0.2797], ["H", 0.5635, 0.7478, 0.191], ["H", 0.1086, 0.9333, 0.2513], ["H", 0.899, 0.1566, 0.2246], ["H", 0.5187, 0.2221, 0.9053], ["H", 0.9513, 0.3868, 0.9199], ["H", 0.2307, 0.766, 0.8911], ["H", 0.6919, 0.0084, 0.9126]]}, "definitions": "The barrier for holes is the channel's valence edge less the insulator's, and that for electrons is the insulator's conduction edge less the channel's. By our own rule, the glass's valence edge passes over one filled level for every 20 anions, which in oxides usually puts it 0.2 to 0.7 eV under the highest, and with nitrogen can put it further. Its conduction edge passes over up to as many empty levels that are spread over fewer than ten atoms.", "run_times": ["r²SCAN and HSE06 on the channel in our DFT code, 2 runs (3 to 12 atoms): 24 to 45 s each on 16 vCPUs (AMD EPYC, Intel Xeon).", "melt, quench and vibrations of the glass with PET-MAD, 6 runs (116 atoms): 2,184 to 2,346 s each on 4 vCPUs (AMD EPYC).", "r²SCAN relaxation of the glass in our DFT code, 6 runs (116 atoms): 107 to 225 s each on 16 vCPUs (AMD EPYC, Intel Xeon).", "levels of the glass in our DFT code, once with HSE06 and twice with dielectric-dependent PBE0, 6 runs (116 atoms): 189 to 423 s each on 16 vCPUs (AMD EPYC).", "melt and quench of the film with PET-MAD, 16 runs (157 atoms): 2,177 to 3,056 s each on 4 vCPUs (AMD EPYC).", "relaxation of the sheet on the film with PET-MAD and D3, 16 runs (193 atoms): 423 to 910 s each on 4 vCPUs (AMD EPYC).", "r²SCAN+rVV10 relaxation of the stack in our DFT code, 16 runs (193 atoms): 66 to 148 s each on 16 vCPUs (AMD EPYC, Intel Xeon)."]}